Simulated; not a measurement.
{"formula": "EuSnBr4", "space_group": "R-3m", "property": "electric field gradients and quadrupole couplings", "method": {"name": "r²SCAN+rVV10", "program": "dft", "known_error": "In our tests on 74 crystals, none a known magnet or with a U, 83 quadrupole couplings lay typically 10% from the measured ones, but small ones can be far off, and in four salts with nearly degenerate d orbitals Fe's Mössbauer splittings were mostly 1.6 to 3 times too large."}, "notes": ["The gradients are for atoms at rest. Vzz is the tensor's principal value of largest size. A coupling is the size of eQVzz/h, for the isotope's tabulated quadrupole moment Q (Stone, IAEA, INDC(NDS)-0833, 2021). A site's number counts its element's sites in the structure's order.", "Spin–orbit coupling is left out, which can move the gradients at and beside Eu and Sn. In our tests it moved some heavy elements' by next to nothing, and Bi's in Bi₂Se₃ by over half.", "We haven't compared a gradient at Eu with measurement, so the known error doesn't cover it.", "The gradients are those of the magnetic state, whose order, uneven filling of the orbitals or slight distortion can give a site a gradient or an asymmetry that the structure's symmetry forbids. Where it makes a site's atoms differ, the largest is given. An NQR line leaves out the hyperfine field of that order, which would split it.", "The remaining notes are on the crystal's structure and ground state.", "r²SCAN can make the volume of a compound of divalent Eu 5% too small."], "caution": "Some of these results are doubtful; see the notes after them.", "values": {"sites": {"Eu": {"Vzz_1e21_V_per_m2": 3.9, "asymmetry": 0.0, "isotope": "151Eu", "quadrupole_coupling_size_MHz": 85.1, "highest_NQR_line_MHz": 25.5}, "Sn1": {"Vzz_1e21_V_per_m2": 1.6, "asymmetry": 0.0}, "Sn2": {"Vzz_1e21_V_per_m2": 2.02, "asymmetry": 0.0}, "Br1": {"Vzz_1e21_V_per_m2": -3.02, "asymmetry": 0.0, "Vzz_axis": "along c", "isotope": "79Br", "quadrupole_coupling_size_MHz": 22.5, "highest_NQR_line_MHz": 11.3}, "Br2": {"Vzz_1e21_V_per_m2": -1.78, "asymmetry": 0.0, "Vzz_axis": "along c", "isotope": "79Br", "quadrupole_coupling_size_MHz": 13.3, "highest_NQR_line_MHz": 6.66}, "Br3": {"Vzz_1e21_V_per_m2": -2.97, "asymmetry": 0.0, "Vzz_axis": "along c", "isotope": "79Br", "quadrupole_coupling_size_MHz": 22.2, "highest_NQR_line_MHz": 11.1}, "Br4": {"Vzz_1e21_V_per_m2": -1.54, "asymmetry": 0.0, "Vzz_axis": "along c", "isotope": "79Br", "quadrupole_coupling_size_MHz": 11.5, "highest_NQR_line_MHz": 5.73}}}, "structure": {"cell": {"a": 4.389, "c": 74.57}, "sites": [["Eu", "6c", 0, 0, 0.0835], ["Sn", "3a", 0, 0, 0], ["Sn", "3b", 0, 0, 0.5], ["Br", "6c", 0, 0, 0.1883], ["Br", "6c", 0, 0, 0.2715], ["Br", "6c", 0, 0, 0.355], ["Br", "6c", 0, 0, 0.4385]], "relaxed_in": "r²SCAN+rVV10", "starting_structure": "a calculated one, made by putting other elements into a structure from the Materials Project or the Crystallography Open Database and relaxing it with the learned potential PET-OMat"}, "ground_state": {"method": "r²SCAN+rVV10", "program": "dft", "energy_above_hull_meV_per_atom": 60, "magnetic_order": "ferromagnetic", "kind_of_order_is_decided_in_this_method": false}, "notes_on_the_results": {"notes": ["By Löwdin's projections, Br1's p orbital along the axis of Vzz holds 1.81 electrons, and the two across it 1.77 each on average; Br2's p orbital along the axis of Vzz holds 1.81 electrons, and the two across it 1.79 each on average; Br3's p orbital along the axis of Vzz holds 1.81 electrons, and the two across it 1.77 each on average. These counts move charge from anions to cations, so they compare only between sites with like neighbours, and to about 0.03 electron. In our tests an imbalance of under 0.2 electron followed the gradient poorly.", "At Eu, Sn1 and Sn2, a coarser mesh of k-points may change the gradient by up to a quarter, or by 0.04 × 10²¹ V/m² where it is small.", "The remaining notes are on the crystal's structure and ground state.", "Another structure of this formula, one from Alexandria in space group P2/m, lies 5 meV per atom below the crystal.", "The magnetic order is undecided, since the lowest states are too close to rank with confidence.", "r²SCAN puts europium's filled 4f states too high, which often closes a gap, and then makes its magnetic order unreliable. In that functional the crystal's electrons nearly fill whole bands, so the real one may well be a semiconductor.", "Spin–orbit coupling takes the ground state's density of states at the Fermi level from 0.17 to 0.83 per eV per atom. So large a change may come from a sharp peak, and is then unreliable.", "r²SCAN+rVV10 can choose the wrong magnetic order in a metal."]}, "run_times": {"this_property": ["r²SCAN+rVV10 single point with electric field gradients, 2 runs (12 atoms, spin-polarised): 50 s (242 k-points) and 60 s (529 k-points) on 16 vCPUs.", "r²SCAN+rVV10 single point (12 atoms, 242 k-points, spin-polarised): 2.0 min on 16 vCPUs (Intel Xeon).", "Together these used 62 vCPU-minutes."]}}